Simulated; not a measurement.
{"title": "Electromigration barriers: the Ru adatom on Ru(10-11)", "crystal": {"formula": "Ru", "structure": "hcp", "space group": "P6_3/mmc (194)", "r²SCAN conventional cell's edges in Å, and its angles": [2.704, 2.704, 4.262, 90.0, 90.0, 120.0]}, "face": "An ideal cut, bare and relaxed, with no search for a reconstruction. Of this plane's 2 ideal cuts it's the lowest in r²SCAN. Those cuts are all between whole layers. A face with only part of its top layer wasn't among them, and can be lower.", "method": "Plane-wave PAW DFT, in a periodic slab of 80 atoms, 8.5 Å thick, with its lowest layers held, about 15 Å of vacuum and a dipole correction, at the perfect crystal's lattice at 0 K, with no spin–orbit coupling or zero-point energy. The learned potential PET-MAD proposed the starting structures, and gives none of the values. Structures and vibrations are r²SCAN's, without spin, with 0.25 eV of Gaussian smearing and k-points about 0.19 Å⁻¹ apart. Energies are single points on an interpolated mesh that is twice as fine, extrapolated from 0.15 eV of smearing to none, each with a search for lower electronic and magnetic states at 0.29 Å⁻¹. PBEsol and RPBE take those structures, scaled to their own volumes of the crystal. The smooth cutoff's middle is 450 eV in r²SCAN and 360 eV in the others. The vibrations of the saddle of hop 3 were run separately, in 6 minutes on an H100, and aren't among its listed runs.", "lab_check": "This method missed its lab check. The main method differed from 11 measured barriers of a metal's own adatom, on faces of Al, Cu, Ir, Rh and W, by 22% on average (9 too high), and gave no value for 1 more. Our limit for passing is 20%. Vacancies, formation energies and compounds' faces are unchecked.", "our_tests": "In r²SCAN, on pure metals, larger slabs moved 47 defects' easiest barriers on average by 5% of their mean size (0.29 eV at most, and 8 by over 10%), their formation energies by 10% (0.22 eV, and 22), and 39 activation energies by 4% (0.28 eV, and 7). Denser k-points moved barriers and activation energies by under 1% on average, and δD's prefactor by up to twofold. Compounds' faces weren't tested so. A search can miss a lower form or route. ", "about": "As this defect travels it carries 1 Ru atom with it. A migration barrier is the highest saddle of the lowest route found on which the defect advances without end, over the lowest form that has the same atoms, which needn't lie on that route. How much it carries depends on its number too, so the activation energy adds its formation energy, with atoms taken from or given to the bulk. δD is its number per area in equilibrium, with its vibrations' entropy, times its diffusion coefficient and an atom's volume, on a terrace with no steps or thermal expansion. Neither δD nor the activation energy is given where it forms for under 0.15 eV in this slab, since a face with so cheap a defect wouldn't stay as it was cut. Rates are from classical harmonic transition-state theory, with the forms in equilibrium with each other, and are poor for barriers under about 0.15 eV. All methods use r²SCAN's vibrations of all the free atoms, in which any mode under 0.8 THz counts as that, but for a saddle's unstable one. Diffusion is that of a walk on the listed hops. A hop with no prefactor of its own takes that of r²SCAN's limiting one, and a form with no vibrations of its own takes the entropy of r²SCAN's lowest. The walk's count of parallel paths can be threefold off. The temperatures stand for a working chip, an accelerated test and the hottest step in making its wiring, at zero pressure. The current's force isn't calculated here. Lengths are in Å, volumes in Å³, charges in e and moments in μB. Directions have three indices. Bader charges are rough, and are left out where the program found their basins unstable.", "search": {"about": "The potential tried the extra atom's hops, alone and in exchange with a neighbour. The defect could have at most two further misplaced atoms or empty sites, within about 5 Å, and no deeper than 1.6 Å. It sought no saddle over 7 eV. r²SCAN screened the likely hops by single points, and refined the lowest routes by climbing-image elastic bands.", "on the potential": {"forms": 2, "elastic bands": 25}, "in r²SCAN": {"single points": 6, "relaxations": 2, "elastic bands": 3}}, "formation energy of its lowest form, eV": {"r²SCAN": 0.76, "PBEsol": 0.94, "RPBE": 0.71, "spread": "0.23 eV, or 28% of their mean size"}, "supercell": [[10.8169, 0.0, 0.0], [5.4085, 9.726, 0.0], [0.0, 0.0, 24.0]], "top layers of the clean face, in r²SCAN": {"Ru": {"mean Bader charge": -0.05}}, "forms, with energies over each method's lowest": [{"form": 1, "energy, eV": {"r²SCAN": 0.0, "PBEsol": 0.0, "RPBE": 0.0}, "in r²SCAN": {"parts": [{"part": "Ru adatom", "height over the top": 1.48, "straight beneath": "Ru, 3.4 down", "neighbours": {"Ru": "2 at 2.45, 2 at 2.50"}, "Bader charge": -0.03, "moment": 1.22}], "structure": {"elements, in order": "Ru81", "positions": [[12.169, 3.9534, 6.5], [1.3521, 1.334, 6.8421], [2.7042, 2.8256, 8.5525], [2.7042, 0.2061, 8.8946], [4.0563, 3.9534, 6.5], [4.0563, 1.334, 6.8421], [5.4085, 2.8256, 8.5525], [5.4085, 0.2061, 8.8946], [5.4085, 8.8164, 6.5], [5.4085, 6.197, 6.8421], [6.7606, 7.6886, 8.5525], [6.7606, 5.0691, 8.8946], [6.7606, 3.9534, 6.5], [6.7606, 1.334, 6.8421], [8.1127, 2.8256, 8.5525], [8.1127, 0.2061, 8.8946], [8.1127, 8.8164, 6.5], [8.1127, 6.197, 6.8421], [9.4648, 7.6886, 8.5525], [9.4648, 5.0691, 8.8946], [9.4648, 3.9534, 6.5], [9.4648, 1.334, 6.8421], [10.8169, 2.8256, 8.5525], [10.8169, 0.2061, 8.8946], [10.8169, 8.8164, 6.5], [10.8169, 6.197, 6.8421], [12.169, 7.6886, 8.5525], [12.169, 5.0691, 8.8946], [13.5211, 8.8164, 6.5], [13.5211, 6.197, 6.8421], [14.8732, 7.6886, 8.5525], [4.0563, 5.0691, 8.8946], [1.3521, 1.6977, 10.6117], [2.7004, 3.9434, 10.9537], [2.7047, 0.5606, 12.694], [12.1691, 2.7999, 13.0216], [2.7258, 4.3162, 14.7333], [2.7833, 1.6983, 15.0252], [4.0564, 1.7002, 10.6004], [5.4112, 3.9452, 10.9411], [5.4039, 0.556, 12.6855], [4.0615, 2.7987, 13.0077], [5.4018, 4.3357, 14.6661], [5.4007, 1.6662, 14.9448], [5.4083, 6.5664, 10.6061], [6.7606, 8.7991, 10.9455], [6.7606, 5.4221, 12.6846], [5.4077, 7.67, 13.0261], [6.7606, 9.1999, 14.6747], [6.7606, 6.5329, 14.9452], [6.7606, 1.6955, 10.5997], [8.1099, 3.9452, 10.9411], [8.1173, 0.556, 12.6855], [6.7606, 2.7878, 13.0174], [8.1193, 4.3359, 14.6662], [8.1202, 1.6661, 14.9449], [8.1128, 6.5664, 10.6061], [9.4618, 8.8109, 10.9456], [9.4521, 5.438, 12.6635], [8.1134, 7.6701, 13.0261], [9.4735, 9.1891, 14.6798], [9.4612, 6.5217, 14.9491], [9.4647, 1.7003, 10.6004], [10.8208, 3.9434, 10.9537], [10.8165, 0.5607, 12.6941], [9.4597, 2.7986, 13.008], [10.7953, 4.316, 14.7331], [10.7375, 1.6986, 15.0253], [10.8196, 6.5633, 10.6111], [12.169, 8.8075, 10.9442], [12.169, 5.4323, 12.6964], [10.8194, 7.653, 13.023], [12.1691, 9.1993, 14.6688], [12.169, 6.5515, 14.9721], [13.5184, 6.5634, 10.6111], [14.8763, 8.8109, 10.9457], [4.069, 5.438, 12.6634], [13.5187, 7.653, 13.0229], [14.8644, 9.1891, 14.6797], [4.0598, 6.5218, 14.949], [1.3525, 3.1109, 16.4332]]}}}, {"form": 2, "energy, eV": {"r²SCAN": 0.9, "PBEsol": 0.94, "RPBE": 0.8}, "in r²SCAN": {"parts": [{"part": "Ru adatom", "height over the top": 1.77, "straight beneath": "Ru, 9.9 down", "neighbours": {"Ru": "2 at 2.33, 1 at 2.50"}, "moment": 1.16}]}}], "hops, with energies likewise": [{"hop": 1, "from form": 1, "to form": 2, "moves": ["Ru goes 2.2 Å"], "saddle, eV": {"r²SCAN": 0.98, "PBEsol": 1.07, "RPBE": 0.91}, "r²SCAN Vineyard prefactor from form 1, THz": 0.75}, {"hop": 2, "from form": 2, "to form": 1, "moves": ["Ru goes 3.01 Å"], "saddle, eV": {"r²SCAN": 1.02, "PBEsol": 1.12, "RPBE": 0.98}, "r²SCAN Vineyard prefactor from form 1, THz": 2.2}, {"hop": 3, "from form": 1, "to form": 1, "moves": ["Ru goes 2.7 Å"], "saddle, eV": {"r²SCAN": 1.1, "PBEsol": 1.19, "RPBE": 1.06}, "r²SCAN Vineyard prefactor from form 1, THz": 1.7}], "directions": {"along [010]": {"the hops in one period of r²SCAN's route, each in some orientation and sense": [2, 2], "limiting hop": {"r²SCAN": 2, "PBEsol": 2, "RPBE": 2}, "migration barrier, eV": {"r²SCAN": 1.02, "PBEsol": 1.12, "RPBE": 0.98, "spread": "0.14 eV, or 14% of their mean size"}, "activation energy, with its formation, eV": {"r²SCAN": 1.78, "PBEsol": 2.05, "RPBE": 1.69, "spread": "0.37 eV, or 20% of their mean size"}, "rates": {"r²SCAN unstable mode, i THz": 1.9, "r²SCAN Vineyard prefactor from form 1, in the fixed cell, THz": 2.2, "log10 of the passages over one such saddle each way, per second, over the number of defects in the lowest form": {"100 °C": {"r²SCAN": -1.5, "PBEsol": -2.8, "RPBE": -0.8, "spread": 2.0}, "300 °C": {"r²SCAN": 3.4, "PBEsol": 2.5, "RPBE": 3.8, "spread": 1.3}, "400 °C": {"r²SCAN": 4.7, "PBEsol": 4.0, "RPBE": 5.0, "spread": 1.0}}}, "log10 of the defect's own diffusion coefficient at 300 °C, in cm²/s": {"r²SCAN": -12.0, "PBEsol": -12.8, "RPBE": -11.6}, "log10 of δD, in cm³/s": {"100 °C": {"r²SCAN": -34.2, "PBEsol": -37.9, "RPBE": -32.9, "spread": 5.0}, "300 °C": {"r²SCAN": -25.7, "PBEsol": -28.1, "RPBE": -24.9, "spread": 3.2}, "400 °C": {"r²SCAN": -23.4, "PBEsol": -25.4, "RPBE": -22.7, "spread": 2.7}}, "limiting saddle, in r²SCAN": {"moving atoms": [{"element": "Ru", "off the straight line": 0.27, "neighbours": {"Ru": "1 at 2.30, 1 at 2.34, 1 at 2.81, 1 at 3.04"}, "Bader charge": 0.01, "moment": 1.7}], "structure": {"elements, in order": "Ru81", "positions": [[12.169, 3.9534, 6.5], [1.3521, 1.334, 6.8421], [2.7042, 2.8256, 8.5525], [2.7042, 0.2061, 8.8946], [4.0563, 3.9534, 6.5], [4.0563, 1.334, 6.8421], [5.4085, 2.8256, 8.5525], [5.4085, 0.2061, 8.8946], [5.4085, 8.8164, 6.5], [5.4085, 6.197, 6.8421], [6.7606, 7.6886, 8.5525], [6.7606, 5.0691, 8.8946], [6.7606, 3.9534, 6.5], [6.7606, 1.334, 6.8421], [8.1127, 2.8256, 8.5525], [8.1127, 0.2061, 8.8946], [8.1127, 8.8164, 6.5], [8.1127, 6.197, 6.8421], [9.4648, 7.6886, 8.5525], [9.4648, 5.0691, 8.8946], [9.4648, 3.9534, 6.5], [9.4648, 1.334, 6.8421], [10.8169, 2.8256, 8.5525], [10.8169, 0.2061, 8.8946], [10.8169, 8.8164, 6.5], [10.8169, 6.197, 6.8421], [12.169, 7.6886, 8.5525], [12.169, 5.0691, 8.8946], [13.5211, 8.8164, 6.5], [13.5211, 6.197, 6.8421], [14.8732, 7.6886, 8.5525], [4.0563, 5.0691, 8.8946], [1.3549, 1.6983, 10.6134], [2.7051, 3.9445, 10.9418], [2.7016, 0.5606, 12.6928], [12.1688, 2.7941, 13.0108], [2.7069, 4.3051, 14.6853], [2.6915, 1.6568, 15.0226], [4.0576, 1.7013, 10.6022], [5.4081, 3.9476, 10.9415], [5.4006, 0.5573, 12.6929], [4.0534, 2.7946, 13.0118], [5.4044, 4.3247, 14.6748], [5.3953, 1.6732, 14.9508], [5.4072, 6.5656, 10.6069], [6.7572, 8.807, 10.9436], [6.7609, 5.4248, 12.687], [5.3999, 7.6691, 13.0229], [6.7808, 9.1355, 14.6474], [6.761, 6.5229, 14.942], [6.7607, 1.6999, 10.6036], [8.111, 3.948, 10.9358], [8.1191, 0.5586, 12.6934], [6.7568, 2.7887, 13.0192], [8.1104, 4.3238, 14.668], [8.104, 1.6882, 14.9516], [8.111, 6.5695, 10.6022], [9.4615, 8.8082, 10.9446], [9.4723, 5.4152, 12.6811], [8.1351, 7.6564, 13.0035], [9.479, 9.1883, 14.6845], [9.4626, 6.5355, 14.9459], [9.4636, 1.6957, 10.6027], [10.8204, 3.9412, 10.948], [10.8009, 0.5643, 12.6707], [9.4395, 2.8094, 12.9837], [10.8042, 4.326, 14.6668], [10.8043, 1.7728, 15.0096], [10.8182, 6.5632, 10.6068], [12.169, 8.8087, 10.9475], [12.1736, 5.4211, 12.6923], [10.8275, 7.6522, 13.0271], [12.1707, 9.2049, 14.6803], [12.173, 6.5369, 14.9581], [13.5196, 6.567, 10.6104], [14.871, 8.807, 10.9456], [4.0497, 5.4115, 12.6894], [13.5319, 7.6665, 13.0406], [14.8872, 9.2017, 14.7333], [4.0551, 6.5253, 14.9511], [0.7982, 0.4196, 16.6826]]}}}, "across [010]": {"the hops in one period of r²SCAN's route, each in some orientation and sense": [2, 1], "limiting hop": {"r²SCAN": 2, "PBEsol": 2, "RPBE": 2}, "energies and rates": "the same as along [010]", "log10 of the defect's own diffusion coefficient at 300 °C, in cm²/s": {"r²SCAN": -11.5, "PBEsol": -12.3, "RPBE": -11.0}, "log10 of δD, in cm³/s": {"100 °C": {"r²SCAN": -33.6, "PBEsol": -37.2, "RPBE": -32.1, "spread": 5.1}, "300 °C": {"r²SCAN": -25.3, "PBEsol": -27.7, "RPBE": -24.3, "spread": 3.4}, "400 °C": {"r²SCAN": -23.0, "PBEsol": -25.0, "RPBE": -22.2, "spread": 2.8}}}}, "repeated in a wider and thicker slab of 144 sites, with no vibrations": {"formation energy, eV": {"r²SCAN": 0.81, "PBEsol": 0.98, "RPBE": 0.75}, "migration barrier, eV": {"along [010]": {"r²SCAN": 1.0, "PBEsol": 1.1, "RPBE": 0.96}, "across [010]": {"r²SCAN": 1.02, "PBEsol": 1.11, "RPBE": 0.96}}, "notes": ["The search found other magnetic states, lower by up to 0.13 eV in r²SCAN. Their energies are used, but their structures weren't relaxed again. r²SCAN tends to overstate metals' magnetism."]}, "for reference, copper's adatom on (111), calculated alike": {"migration barrier, eV": {"r²SCAN": 0.05, "PBEsol": 0.05, "RPBE": 0.05}, "activation energy, with its formation, eV": {"r²SCAN": 0.94, "PBEsol": 0.99, "RPBE": 0.75}}, "doubts": ["Some of these results are doubtful; see the notes after them."], "notes_on_the_results": {"doubts": ["The search found other magnetic states, lower by up to 0.13 eV in r²SCAN. Their energies are used, but their structures weren't relaxed again. r²SCAN tends to overstate metals' magnetism."]}, "run_times": ["r²SCAN relaxation of the crystal, and its stresses in each functional, in the DFT code (2 atoms): 28 s on 16 vCPUs (AMD EPYC).", "r²SCAN relaxation of the clean face in the DFT code, 2 runs (10 to 12 atoms): 14 s each on 16 vCPUs (AMD EPYC).", "r²SCAN relaxation (80 atoms): 45 s on 16 vCPUs (AMD EPYC).", "r²SCAN single point, with a search for lower electronic states, in the DFT code, 12 runs (80 to 145 atoms): 24 to 182 s each on one H200.", "PBEsol single point, with a search for lower electronic states, in the DFT code, 12 runs (80 to 145 atoms): 14 to 28 s each on one H200.", "RPBE single point, with a search for lower electronic states, in the DFT code, 12 runs (80 to 145 atoms): 17 to 31 s each on one H200.", "r²SCAN vibrations in the DFT code, 4 runs (80 to 81 atoms): 54 to 536 s each on one H200.", "search for forms and paths on a learned potential, 2 runs (81 to 145 atoms): 515 to 520 s each on 16 vCPUs (AMD EPYC).", "r²SCAN single points on proposed structures in the DFT code, 2 runs (81 to 145 atoms): 23 to 26 s each on one H200.", "r²SCAN relaxation, 5 runs (81 to 145 atoms): 12 to 16 s each on one H200.", "r²SCAN climbing-image elastic band in the DFT code, 6 runs (81 to 145 atoms): 36 to 50 s each on one H200."]}